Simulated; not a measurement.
{"formula": "Mg5Bi", "space_group": "Pmmn", "property": "relaxed structure and formation energy", "method": {"name": "r²SCAN", "program": "our DFT code", "known_error": "On alloys and other crystals with few anions or none in our tests, it missed measured formation enthalpies by 0.05 eV per atom and volumes by 1.5% on average. Its competing phases and elements may have used any of our builds. Put on one zero, their energies agreed within 0.13 meV per atom in nine of ten, but about one magnetic run in fifty ended in another state."}, "notes": ["The values with spin–orbit coupling rest on a further run, with no atom moved. All the others leave it out. In our tests on six compounds, our DFT code and VASP differed by 0.01 eV per atom on average in the coupling's effect on the formation energy.", "The hull is built from a list of measured and predicted phases of these elements, in the same method. Most of those were relaxed by a learned potential and then loosely by DFT, which in a few left the potential's cell as it was.", "Without spin–orbit coupling, which lowers free atoms of Tl, Pb, Bi and Po, the cohesive energy is too high.", "The states at the Fermi level are averaged over about 0.1 eV.", "A label such as Mg1 counts that element's sites, in the structure's order.", "The formation energy is relative to hcp Mg and rhombohedral Bi."], "values": {"formation_energy_eV_per_atom": -0.049, "energy_above_hull_meV_per_atom": 86, "cohesive_energy_eV_per_atom": 1.86, "band_gap_eV": 0.0, "states_at_fermi_level_per_eV_per_atom": 0.41, "unenhanced_sommerfeld_coefficient_mJ_per_K2_per_mol_of_atoms": 0.96, "density_g_per_cm3": 3.85, "volume_Å3_per_atom": 23.76, "magnetic_order": "none", "formation_energy_with_spin_orbit_eV_per_atom": -0.033, "band_gap_with_spin_orbit_eV": 0.0, "states_at_fermi_level_with_spin_orbit_per_eV_per_atom": 0.41, "dimensions_of_bonding": 3, "is_polar": false, "nearest_neighbours_Å": {"Mg–Mg": 3.12, "Mg–Bi": 3.23}, "neighbours": {"Mg1": "10 Mg (4 at 3.18, 4 at 3.20 and 2 at 3.30 Å) and 2 Bi at 3.24 Å [cuboctahedron]", "Mg2": "10 Mg at 3.12 to 3.40 Å and 2 Bi at 3.23 Å [cuboctahedron]", "Mg3": "9 Mg at 3.15 to 3.37 Å and 3 Bi (2 at 3.24 and 1 at 3.31 Å) [cuboctahedron]", "Bi": "12 Mg (4 at 3.23, 6 at 3.24 and 2 at 3.31 Å) [cuboctahedron]"}, "lowest_mixture_of_other_formulas": [{"formula": "Mg", "share_of_atoms": 0.583}, {"formula": "Mg3Bi2", "space_group": "Ia-3", "share_of_atoms": 0.417, "formation_energy_eV_per_atom": -0.324, "structure_is_from": "the Materials Project"}], "energy_above_that_mixture_meV_per_atom": 86}, "structure": {"origin_choice": 2, "cell": {"a": 4.4, "b": 9.994, "c": 6.482}, "sites": [["Mg", "2a", 0.25, 0.25, 0.1268], ["Mg", "4e", 0.25, 0.5798, 0.1186], ["Mg", "4e", 0.25, 0.5815, 0.632], ["Bi", "2a", 0.25, 0.25, 0.6272]], "relaxed_in": "r²SCAN", "before_relaxation": {"source": "a calculated one from the Alexandria database", "space_group": "P2_1/m", "cell": {"a": 4.41, "b": 10.097, "c": 6.553, "beta": 90.56}, "sites": [["Mg", "2e", 0.2494, 0.25, 0.1269], ["Mg", "4f", 0.2504, 0.5793, 0.1187], ["Mg", "4f", 0.2504, 0.5822, 0.6316], ["Bi", "2e", 0.2469, 0.25, 0.6309]]}}, "notes_on_the_results": {"notes": ["DFT reaches this structure both by itself and after a learned potential has taken the relaxation's first steps. No distortion of lower symmetry was looked for, except any that an order of spins or orbitals brings, so the crystal may be unstable against one.", "The crystal's relaxation began in space group P2_1/m with 12 atoms in the primitive cell, and ended within 0.03 Å of the higher symmetry of space group Pmmn.", "Another structure of this formula, one from Alexandria in space group Cmmm, lies 10 meV per atom below the crystal. That structure has a formation energy of −0.059 eV per atom and 23.6 Å³ per atom, and is listed with 6 atoms in its primitive cell. On its own mesh of k-points, that structure's gap is zero in r²SCAN.", "No moments survive from a start with parallel spins."]}, "run_times": {"relaxation_and_ground_state": ["The learned potential PET-MAD, first guess at the structure, which DFT may not use (12 atoms): 13 s on 4 vCPUs (Intel Xeon).", "Our DFT code, r²SCAN single point, 3 runs (12 atoms): from 17 s (120 k-points, light settings) to 25 s (36 k-points, spin-polarised) on 4 vCPUs (Intel Xeon), summing to 66 s.", "Our DFT code, r²SCAN single point (12 atoms, 120 k-points, spin-polarised, light settings): 22 s on 16 vCPUs (AMD EPYC).", "Our DFT code, r²SCAN relaxation, 4 runs (12 atoms): from 8 s (48 k-points, 4 steps) to 19 s (128 k-points, 7 steps) on 16 vCPUs, summing to 57 s.", "Our DFT code, r²SCAN single point with band energies (12 atoms, 162 k-points, bands at 252 k-points): 9 s on 16 vCPUs (AMD EPYC).", "Our DFT code, r²SCAN single point with density of states (12 atoms, 84 k-points, 672-point k-mesh for the density of states): 9 s on 16 vCPUs (Intel Xeon).", "Our DFT code, r²SCAN+SOC single point with density of states (12 atoms, 84 k-points, 672-point k-mesh for the density of states): 35 s on 16 vCPUs (AMD EPYC).", "Together these used 40 vCPU-minutes."]}}